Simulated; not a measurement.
{"formula": "RbNaMnI4", "space_group": "P2_1/m", "property": "Bader charges", "method": {"name": "r²SCAN+U+rVV10 (U = 1.7 eV on Mn), with Bader's analysis of the density", "program": "our DFT code", "known_error": "In our tests on over 100 crystals, our DFT code's and VASP's mean charges of an element differed by 0.01 e in the median, and by about 0.3 e at most, in perchlorates, where our DFT code's match a calculation with all the electrons."}, "notes": ["A Bader charge is not an oxidation state: in a salt it's usually smaller, and in an alloy it also counts how the atoms share the space.", "Our own script averages the atoms' charges, and gives any maximum of the density on a bond between two like atoms of a non-metal or metalloid to those atoms.", "The values leave out spin–orbit coupling.", "The remaining notes are on the crystal's structure and ground state.", "In our tests on five chlorides and bromides, the gap in r²SCAN with a U was up to 1.5 eV too narrow.", "With spin–orbit coupling a gap in r²SCAN+U+rVV10 is usually too narrow, so it needn't be nearer the real one than the gap without.", "r²SCAN+U+rVV10 can choose the wrong magnetic order, or give one to a crystal that really has none."], "caution": "The crystal's structure or ground state is in some doubt; see the notes after the results.", "values": {"mean_charges_e": {"Rb": 0.84, "Na": 0.88, "Mn": 1.15, "I": -0.72}, "mean_basin_volumes_Å3": {"Rb": 30.5, "Na": 11.3, "Mn": 15.8, "I": 55.4}}, "structure": {"cell": {"a": 7.52, "b": 8.08, "c": 9.642, "beta": 107.21}, "sites": [["Rb", "2e", 0.2195, 0.25, 0.0524], ["Na", "2e", 0.2281, 0.25, 0.5608], ["Mn", "2e", 0.774, 0.25, 0.6758], ["I", "2e", 0.5403, 0.25, 0.4054], ["I", "2e", 0.5907, 0.25, 0.8778], ["I", "4f", 0.0194, 0.5064, 0.7238]], "relaxed_in": "r²SCAN+U+rVV10 (U = 1.7 eV on Mn)", "starting_structure": "a calculated one from the Alexandria database"}, "ground_state": {"method": "r²SCAN+U+rVV10", "program": "our DFT code", "energy_above_hull_meV_per_atom": 34, "magnetic_order": "antiferromagnetic"}, "notes_on_the_results": {"notes": ["The remaining notes are on the crystal's structure and ground state.", "The ground state's band edges weren't searched for again with spin–orbit coupling, so its gap with that may be too wide."]}, "run_times": {"this_property": ["Our DFT code, r²SCAN+U+rVV10 single point with Bader charges (28 atoms, 36 k-points, spin-polarised): 3.9 min on 16 vCPUs (Intel Xeon)."]}}